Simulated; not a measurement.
{"formula": "CeCuAsH", "space_group": "P-3m1", "property": "plasma frequency and Fermi velocity", "method": {"name": "r²SCAN", "program": "The DFT code and BoltzTraP2 26.3.1", "known_error": "In our tests on 28 metals, its plasma frequencies missed the measured ones by 13% in the median and were mostly too high, most of all in the magnets Fe and FeSn, at 1.7 and 2.6 times the measured."}, "notes": ["BoltzTraP2 interpolated the bands from 1328 irreducible k-points. The sums over the Fermi surface are at 300 K, without spin–orbit coupling. The plasma frequency is Drude's, unscreened. All electrons are taken to have one mean free path λ, which isn't calculated. Correlations that make electrons heavier are left out.", "These are the figures of the magnetic order that is given, and can change much with that order.", "Where Ce's 4f states lie at the Fermi level, their correlation can make the real velocity and plasma frequency far lower.", "The remaining notes are on the crystal's structure and ground state.", "r²SCAN leaves the 4f electron of trivalent Ce at the Fermi level, which can make an insulator a metal. A partly filled 4f shell has several states in r²SCAN, and a calculation can end in one that is up to 0.1 eV per atom above the lowest.", "r²SCAN can give a metal moments that are too large, or that the real one lacks, and can choose the wrong order."], "caution": "Some of these results are doubtful; see the notes after them.", "structure": {"cell": {"a": 4.135, "c": 8.821}, "sites": [["Ce", "1a", 0, 0, 0], ["Ce", "1b", 0, 0, 0.5], ["Cu", "2d", "1/3", "2/3", 0.2347], ["As", "2d", "1/3", "2/3", 0.7134], ["H", "2d", "1/3", "2/3", 0.0485]], "relaxed_in": "r²SCAN", "starting_structure": "a calculated one, made by putting other elements into a structure from the Materials Project or the Crystallography Open Database and relaxing it with the learned potential PET-OMat"}, "values": {"plasma_frequency_eV": 0.72, "rms_fermi_velocity_1e5_m_per_s": 1.76, "resistivity_times_mean_free_path_1e-16_ohm_m2": 287, "lowest_plasma_frequency_eV": 0.6, "highest_plasma_frequency_eV": 0.92, "resistivity_times_mean_free_path_along_best_axis_1e-16_ohm_m2": 211, "resistivity_times_mean_free_path_along_worst_axis_1e-16_ohm_m2": 351, "spin_polarisation_of_current_percent": 59}, "ground_state": {"method": "r²SCAN", "program": "dft", "energy_above_hull_meV_per_atom": 0, "magnetic_order": "ferromagnetic", "kind_of_order_is_decided_in_this_method": false}, "notes_on_the_results": {"notes": ["The plasma frequency is 0.60 eV in the ab plane and 0.92 along c, with a root mean square of 0.72.", "The resistivity times λ is 351 × 10⁻¹⁶ Ω m² in the ab plane and 211 along c, with a harmonic mean of 287.", "The mean plasma frequency is 0.65 eV for the majority spin and 0.33 eV for the minority spin, which add in squares. In these sums the two spins have 0.10 and 0.01 states per eV and atom, with root-mean-square velocities of 1.62 and 3.27 × 10⁵ m/s. With one relaxation time, the current's spin polarisation is 59%, in favour of the majority spin.", "In this method it has few carriers, whose number rests on a slight overlap of the bands, so these figures are only rough.", "The remaining notes are on the crystal's structure and ground state.", "The magnetic order is undecided, since the lowest states are too close to rank with confidence.", "The magnetic order is in doubt, since the runs that ranked the orders may have filled the orbitals differently.", "The ground state's bands, in r²SCAN, touch or overlap only slightly, and that functional can close a real gap."]}, "run_times": {"this_property": ["r²SCAN single point with band energies, 8 runs (8 atoms, 882 k-points, spin-polarised): from 34 s to 1.9 min (both of those: bands at 320 k-points) on 16 vCPUs, summing to 9.0 min.", "BoltzTraP2, band interpolation and Boltzmann transport, 4 runs (8 atoms, 8 bands): from 3 s (69 irreducible k-points) to 12 s (1,328 irreducible k-points) on 4 vCPUs (Intel Xeon), summing to 24 s.", "Together these used 2.4 vCPU-hours."]}}